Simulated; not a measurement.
{"formula": "C5H16ClN2O4PPd", "space_group": "P-1", "property": "Bader charges", "method": {"name": "r²SCAN+rVV10, with Bader's analysis of the density", "program": "our DFT code", "known_error": "In our tests on over 100 crystals, our DFT code's and VASP's mean charges of an element differed by 0.01 e in the median, and by about 0.3 e at most, in perchlorates, where our DFT code's match a calculation with all the electrons."}, "notes": ["Sites are numbered by element in the order of the structure's list, and are given only where an element's atoms differ by 0.05 e or more.", "A Bader charge is not an oxidation state: in a salt it's usually smaller, and in an alloy it also counts how the atoms share the space.", "Our own script averages the atoms' charges, and gives any maximum of the density on a bond between two like atoms of a non-metal or metalloid to those atoms.", "The remaining notes are on the crystal's structure and ground state.", "In a crystal of molecules, the gap in r²SCAN+rVV10 was typically 35 to 45% narrower than by G₀W₀ in our tests."], "values": {"mean_charges_e": {"N": -1.04, "H": 0.24, "Pd": 0.74, "C": 0.05, "P": 3.6, "O": -1.42, "Cl": -0.6}, "charges_of_unlike_sites_e": {"H1": 0.03, "H2": 0.44, "H3": 0.06, "H4": 0.68, "H5": 0.04, "H6": 0.48, "H7": 0.06, "H8": 0.04, "H9": 0.08, "H10": 0.45, "H11": 0.07, "H12": 0.61, "H13": 0.61, "H14": 0.04, "H15": 0.05, "H16": 0.05, "C1": -0.04, "C2": 0.31, "C3": -0.27, "C4": 0.29, "C5": -0.05, "O1": -1.49, "O2": -1.44, "O3": -1.52, "O4": -1.24}, "mean_basin_volumes_Å3": {"N": 10.1, "H": 4.9, "Pd": 17.8, "C": 8.6, "P": 3.6, "O": 18.1, "Cl": 29.5}}, "structure": {"cell": {"a": 7.105, "b": 7.825, "c": 10.283, "alpha": 98.18, "beta": 99.26, "gamma": 94.74}, "sites": [["N", "2i", 0.1832, 0.2521, 0.171], ["N", "2i", 0.2633, 0.1542, 0.9216], ["H", "2i", 0.0111, 0.3955, 0.3696], ["H", "2i", 0.0362, 0.2512, 0.1551], ["H", "2i", 0.0435, 0.3154, 0.9259], ["H", "2i", 0.1309, 0.9719, 0.5926], ["H", "2i", 0.2053, 0.4047, 0.5034], ["H", "2i", 0.1944, 0.0919, 0.8299], ["H", "2i", 0.2071, 0.5142, 0.1331], ["H", "2i", 0.2265, 0.5345, 0.3783], ["H", "2i", 0.2616, 0.4174, 0.8955], ["H", "2i", 0.4067, 0.1673, 0.918], ["H", "2i", 0.4163, 0.4072, 0.1293], ["H", "2i", 0.3926, 0.1829, 0.6285], ["H", "2i", 0.4162, 0.7884, 0.2753], ["H", "2i", 0.4677, 0.8131, 0.7125], ["H", "2i", 0.4736, 0.5868, 0.6627], ["H", "2i", 0.4831, 0.7305, 0.5454], ["Pd", "2i", 0.2268, 0.0201, 0.0693], ["C", "2i", 0.1673, 0.4085, 0.3966], ["C", "2i", 0.1994, 0.3286, 0.9537], ["C", "2i", 0.2522, 0.2624, 0.3183], ["C", "2i", 0.2606, 0.3907, 0.1021], ["C", "2i", 0.4708, 0.2837, 0.3507], ["P", "2i", 0.1611, 0.0479, 0.3517], ["O", "2i", 0.0632, 0.9501, 0.671], ["O", "2i", 0.2083, 0.9138, 0.2405], ["O", "2i", 0.2404, 0.0214, 0.4909], ["O", "2i", 0.4648, 0.2636, 0.7042], ["Cl", "2i", 0.2759, 0.7611, 0.9466]], "relaxed_in": "r²SCAN+rVV10", "starting_structure": "a measured one from the Crystallography Open Database"}, "ground_state": {"method": "r²SCAN+rVV10", "program": "our DFT code", "energy_above_hull_meV_per_atom": 131, "magnetic_order": "none"}, "notes_on_the_results": {"notes": ["The basins leave out 4% of the cell, where the density is under 0.001 electrons per bohr³."]}, "run_times": {"this_property": ["Our DFT code, r²SCAN+rVV10 single point with Bader charges (60 atoms, 72 k-points): 44 s on 16 vCPUs (Intel Xeon)."]}}